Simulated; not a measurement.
{"formula": "BaZnPF", "space_group": "P4/nmm", "property": "Seebeck coefficient against doping and temperature", "of": {"carriers": "holes"}, "method": {"name": "Boltzmann equation at a constant relaxation time, on r²SCAN's bands with spin–orbit coupling", "program": "The DFT code and BoltzTraP2 26.3.1", "known_error": "In our tests on 18 doped crystals with gaps under 1 eV in r²SCAN, it missed 76 measured coefficients by 24 μV/K in the median, and nine in ten by under 100. Our checks add no k-points between the lines that a note describes, so a value can occasionally be off by several times what they show, above all where many bands cross near an edge, as in a supercell."}, "notes": ["Each mass is that of one parabolic band with as many holes and the same conductivity or Seebeck coefficient. Those are of the holes alone, and count the undoped crystal's own among them.", "While one sign of carrier conducts, the coefficient depends on how the relaxation time changes with energy, and not on its length. The second set of values has scattering in proportion to the density of states, which in doped crystals missed measurements by more, nearly always falling short, and sometimes had the wrong sign.", "The highest power factor is sought among the dopings of 10¹⁷ to 10²¹ per cm³ that give the coefficient the carriers' own sign, and leave the Fermi level within 0.5 eV of the gap.", "Doping only moves the Fermi level in the static crystal's bands, which is crude at 10²¹ per cm³. Phonon drag and polarons are left out, and whether the crystal can be so doped or so heated isn't calculated."], "caution": "Some of these results are doubtful; see the notes after them.", "values": {"net_doping_per_cm3": [1e+18, 1e+19, 1e+20, 1e+21], "seebeck_coefficient_microvolt_per_K": {"300 K": [590, 393, 206, 45], "600 K": [643, 468, 271, 81], "900 K": [9, 456, 304, 109]}, "seebeck_coefficient_with_scattering_by_density_of_states_microvolt_per_K": {"300 K": [542, 347, 173, 41], "600 K": [461, 443, 252, 74], "900 K": [-394, 196, 284, 93]}, "seebeck_coefficient_by_axis_microvolt_per_K": {"a": {"300 K": [590, 393, 206, 44], "600 K": [644, 467, 270, 81], "900 K": [13, 457, 304, 109]}, "c": {"300 K": [null, null, null, null], "600 K": [null, null, null, null], "900 K": [-428, null, null, null]}}, "conductivity_over_relaxation_time_1e18_per_ohm_m_s": {"300 K": [0.037, 0.37, 3.8, 39], "600 K": [0.039, 0.38, 3.8, 38], "900 K": [0.15, 0.39, 3.7, 35]}, "conductivity_over_relaxation_time_by_axis_1e18_per_ohm_m_s": {"a": {"300 K": [0.056, 0.56, 5.6, 58], "600 K": [0.058, 0.57, 5.7, 56], "900 K": [0.23, 0.59, 5.6, 53]}, "c": {"300 K": [null, null, null, null], "600 K": [null, null, null, null], "900 K": [0.0048, null, null, null]}}, "undoped_seebeck_coefficient_microvolt_per_K": {"600 K": -263, "900 K": -167}, "undoped_seebeck_coefficient_with_scattering_by_density_of_states_microvolt_per_K": {"600 K": -593, "900 K": -412}, "undoped_seebeck_coefficient_by_axis_microvolt_per_K": {"a": {"600 K": -256, "900 K": -163}, "c": {"600 K": -629, "900 K": -416}}, "undoped_conductivity_over_relaxation_time_1e18_per_ohm_m_s": {"600 K": 0.01, "900 K": 0.17}, "undoped_conductivity_over_relaxation_time_by_axis_1e18_per_ohm_m_s": {"a": {"600 K": 0.015, "900 K": 0.25}, "c": {"600 K": 0.00056, "900 K": 0.0069}}, "undoped_carriers_of_each_sign_per_cm3": {"600 K": 7.3e+16, "900 K": 1.3e+18}, "fermi_level_below_the_valence_band_top_eV": {"300 K": [-0.11, -0.05, 0.02, 0.19], "600 K": [-0.27, -0.15, -0.03, 0.18], "900 K": [-0.41, -0.28, -0.09, 0.17]}, "conductivity_mass_in_electron_masses": {"300 K": [0.75, 0.75, 0.75, 0.73], "600 K": [0.74, 0.74, 0.74, 0.75], "900 K": [0.75, 0.75, 0.75, 0.8]}, "seebeck_mass_in_electron_masses": {"300 K": [2.1, 2.1, 2.2, 1.5], "600 K": [1.9, 1.9, 1.9, 1.4], "900 K": [null, 1.7, 1.6, 1.3]}, "highest_power_factor_over_relaxation_time_1e10_W_per_m_K2_s": {"300 K": 18, "600 K": 37, "900 K": 51}, "doping_at_that_power_factor_per_cm3": {"300 K": 2e+20, "600 K": 3e+20, "900 K": 5e+20}, "seebeck_coefficient_at_that_power_factor_microvolt_per_K": {"300 K": 145, "600 K": 167, "900 K": 173}, "gap_of_these_bands_eV": 0.7}, "structure": {"origin_choice": 2, "cell": {"a": 4.141, "c": 9.497}, "sites": [["Ba", "2c", 0.25, 0.25, 0.3312], ["Zn", "2a", 0.75, 0.25, 0], ["P", "2c", 0.25, 0.25, 0.8531], ["F", "2b", 0.75, 0.25, 0.5]], "relaxed_in": "r²SCAN", "starting_structure": "a measured one from the Crystallography Open Database"}, "ground_state": {"method": "r²SCAN", "program": "dft", "energy_above_hull_meV_per_atom": 0, "magnetic_order": "none"}, "notes_on_the_results": {"notes": ["The undoped crystal's own electrons and holes change the coefficient by 10 μV/K or more up to 10¹⁸ per cm³ at 600 K and up to 10¹⁹ at 900 K, and the second set's often at heavier doping and lower temperature too. Those values hang on the gap, and on giving electrons and holes the same relaxation time. r²SCAN usually makes a gap too narrow. HSE06 gives these bands a gap of 1.19 eV.", "The bands have a gap of 0.70 eV, against a gap of 0.72 eV without spin–orbit coupling.", "Within 0.3 eV of their top, the valence bands have maxima at Γ (one valley) and at Γ (one valley, 0.05 eV lower).", "The sums count the calculated bands' states within 1.2 eV of the band edges, with BoltzTraP2's limit on the Fermi function's argument (fd._FD_XMAX) set to 60. For the second set, our script finds the mean squared velocity at each energy in bins of 0.005 meV, on up to eight randomly shifted k-meshes.", "BoltzTraP2 interpolated the bands from 501 k-points that symmetry leaves distinct, and misses further points near the edges by about 1 meV. The crystal's lattice planes lie up to 9.5 Å apart, so each k-point near a band edge was put on a line of 16 across the zone, at right angles to those planes. As a check, the sums were repeated with lines of half as many, and with a Fourier series that is smoother from one line to the next, each time with other random shifts. That changes the given tables of Seebeck coefficients and conductivities by 5% or less, with a coefficient's size taken as at least 86 μV/K and at most 500. Any that it changes by over 5%, or doesn't give, is null, as is an axis's coefficient wherever its conductivity is. So is any mass or power factor that rests on one, or itself changes by over 10%, or whose best doping isn't settled. A Seebeck mass is also null where the coefficient is under 10 μV/K in size.", "The undoped values hang on the gap, and the coefficient above all on the assumption that electrons and holes have the same relaxation time. At 600 K they hold only for a perfect crystal, since a real one's defects can outnumber so few carriers. At 300 K so few carriers cross the gap that they aren't given.", "The values without an axis are for grains of all orientations side by side. It can conduct under 5% as well along c as it does at best, so the coefficient there is of little use, and a few carriers of the other sign can set it.", "The remaining notes are on the crystal's structure and ground state.", "At its size, the gap in r²SCAN is typically 20 to 40% too narrow, by our tests, and can be under half the real one."]}, "run_times": {"this_property": ["r²SCAN+SOC single point with band energies, 3 runs (8 atoms, 100 k-points): from 10 s (bands at 40 k-points) to 19 s (bands at 136 k-points) on 16 vCPUs (AMD EPYC), summing to 40 s.", "r²SCAN+SOC single point with band energies, 2 runs (8 atoms, 100 k-points): 78 s (bands at 145 k-points) and 1.9 min (bands at 144 k-points) on 4 vCPUs (Intel Xeon).", "BoltzTraP2, band interpolation and Boltzmann transport, 3 runs (8 atoms, 6 bands): from 9 s (272 irreducible k-points) to 10 s (501 irreducible k-points) on 4 vCPUs (AMD EPYC), summing to 28 s.", "BoltzTraP2, band interpolation and search for valleys (8 atoms, 6 bands, 218 irreducible k-points): 3 s on 4 vCPUs (AMD EPYC).", "Together these used 26 vCPU-minutes."]}}